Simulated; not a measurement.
{"material": "amorphous Ge₀.₅Si₀.₅O₁.₂₂N₀.₅₂ on 4H-SiC", "family": "amorphous insulators on GaN and silicon carbide", "design": {"channel": "4H-SiC", "host": "Si", "guest": "Ge", "share": 0.5, "nitrogen": 0.3}, "what": "one periodic stack of amorphous Ge₀.₅Si₀.₅O₁.₂₂N₀.₅₂ and 4H-SiC(0001), with two interfaces", "formula": "C120Ge20H24N24O56Si140", "method": "Quenched from the melt with the learned potential PET-MAD, and partly relaxed in r²SCAN with the channel's inner planes held. The barriers use this stack's line-up, HSE06 edges for the channel, and dielectric-dependent PBE0 edges for the vibrating glass. The channel is two mirrored halves, whose backs are capped with hydrogen and face each other across a gap.", "check_against_measurements": {"summary": "Barriers for holes were compared with 18 photoemission values from three groups, mostly of simple oxides on GaN. A change of insulator within one group's values was 0.63 eV off, against 1.03 eV for predicting no change, but among the metal oxides alone it was hardly better than predicting no change. Barriers for electrons failed the same check (1.6 eV off, no better than no change), and oxynitrides, the interface's own dipole and the other properties are unchecked.", "properties": {"barrier for holes": {"bar": "missed, with an error in a change of 0.63 eV, where 0.5 was allowed and predicting no change gives 1.03", "least_change_taken_as_resolved": "0.65 eV"}}, "failed": {"barrier for electrons": "an error in a change of 1.63 eV, against a bar of 0.50 and 1.60 for predicting no change"}}, "known_limit": "Against 12 measured cases on GaN and SiC, ten of this method's conduction edges were within about 0.8 eV, as often high as low. MgO's was about 3 eV too low, and that of an oxide of Al and Ti 1.5 eV too high. So a change in the barrier for electrons between insulators was no better than predicting none.", "caveats": ["By our own rule, a cell is partly crystallised if its cations' strongest Bragg peak is over half a perfect crystal's. Glassy ones have 0.15 to 0.4 of it, and some lie between.", "The hybrid's gaps of these glasses can miss those of real films by about 2 eV either way. Silica's is 9.9 eV against a measured 8.9 (Afanas'ev and Stesmans, 2000), and MgO's barriers on GaN are 2.3 eV for holes and 0.1 for electrons, against a measured 1.2 and 2.8 (Supardan and colleagues, 2019)."], "against_photoemission": "This very pair wasn't compared. In the check's SiO₂ on 4H-SiC, the insulator's conduction edge over the channel's valence edge is 0.13 eV above one group's measured value, and the barrier for holes is 0.88 eV above one group's measured value. Nitrogen moves the valence edge, and this design may miss by another amount.", "quench_ps": 13.8, "partly_crystallised": false, "strongest_bragg_peak_of_the_cations": 0.264, "barriers_ev": {"electrons": 0.556, "holes": 1.731}, "r2scan_gap_at_one_k_point_ev": 1.834, "largest_force_left_ev_angstrom": 0.063, "structure_from_learned_potential": {"lattice_angstrom": [[9.228, 5.328, 0.0], [-9.228, 5.328, 0.0], [0.0, 0.0, 46.528]], "sites_fractional": [["Si", 0.0008, 0.5048, 0.5897], ["Si", 0.1648, 0.8381, 0.5869], ["Si", 0.9926, 0.0008, 0.5878], ["Si", 0.1683, 0.3338, 0.5879], ["Si", 0.3283, 0.668, 0.5873], ["Si", 0.3286, 0.1673, 0.5879], ["Si", 0.5005, 0.5108, 0.5895], ["Si", 0.6627, 0.8354, 0.5877], ["Si", 0.4969, 0.9987, 0.5914], ["Si", 0.6547, 0.3326, 0.5927], ["Si", 0.8329, 0.6693, 0.5883], ["Si", 0.8317, 0.1671, 0.591], ["C", 0.1623, 0.6692, 0.5745], ["C", 0.3335, 0.0024, 0.5755], ["C", 0.1621, 0.1654, 0.5746], ["C", 0.3327, 0.5025, 0.5749], ["C", 0.4955, 0.8332, 0.5747], ["C", 0.4963, 0.3383, 0.5765], ["C", 0.6682, 0.67, 0.5752], ["C", 0.8296, 0.0031, 0.5745], ["C", 0.6649, 0.1707, 0.5778], ["C", 0.8284, 0.4978, 0.578], ["C", 0.9965, 0.8352, 0.5743], ["C", 0.9993, 0.3361, 0.577], ["Si", 0.1659, 0.667, 0.5343], ["Si", 0.3341, 0.0003, 0.535], ["Si", 0.1657, 0.1662, 0.5344], ["Si", 0.3337, 0.5003, 0.5346], ["Si", 0.4993, 0.8338, 0.5348], ["Si", 0.4999, 0.3343, 0.5354], ["Si", 0.6671, 0.6673, 0.5347], ["Si", 0.8326, 0.0009, 0.5346], ["Si", 0.6663, 0.1676, 0.5362], ["Si", 0.8319, 0.4986, 0.5357], ["Si", 0.999, 0.8336, 0.5342], ["Si", 0.9993, 0.3335, 0.5355], ["C", 0.1667, 0.5, 0.5215], ["C", 0.3333, 0.8333, 0.5215], ["C", 0.1667, 1.0, 0.5215], ["C", 0.3333, 0.3333, 0.5215], ["C", 0.5, 0.6667, 0.5215], ["C", 0.5, 0.1667, 0.5215], ["C", 0.6667, 0.5, 0.5215], ["C", 0.8333, 0.8333, 0.5215], ["C", 0.6667, 1.0, 0.5215], ["C", 0.8333, 0.3333, 0.5215], ["C", 0.0, 0.6667, 0.5215], ["C", 0.0, 0.1667, 0.5215], ["Si", 0.1667, 0.5, 0.4807], ["Si", 0.3333, 0.8333, 0.4807], ["Si", 0.1667, 1.0, 0.4807], ["Si", 0.3333, 0.3333, 0.4807], ["Si", 0.5, 0.6667, 0.4807], ["Si", 0.5, 0.1667, 0.4807], ["Si", 0.6667, 0.5, 0.4807], ["Si", 0.8333, 0.8333, 0.4807], ["Si", 0.6667, 1.0, 0.4807], ["Si", 0.8333, 0.3333, 0.4807], ["Si", 0.0, 0.6667, 0.4807], ["Si", 0.0, 0.1667, 0.4807], ["C", 0.1667, 0.6667, 0.4672], ["C", 0.3333, 0.0, 0.4672], ["C", 0.1667, 0.1667, 0.4672], ["C", 0.3333, 0.5, 0.4672], ["C", 0.5, 0.8333, 0.4672], ["C", 0.5, 0.3333, 0.4672], ["C", 0.6667, 0.6667, 0.4672], ["C", 0.8333, 0.0, 0.4672], ["C", 0.6667, 0.1667, 0.4672], ["C", 0.8333, 0.5, 0.4672], ["C", 0.0, 0.8333, 0.4672], ["C", 0.0, 0.3333, 0.4672], ["Si", 0.1667, 0.6667, 0.4266], ["Si", 0.3333, 0.0, 0.4266], ["Si", 0.1667, 0.1667, 0.4266], ["Si", 0.3333, 0.5, 0.4266], ["Si", 0.5, 0.8333, 0.4266], ["Si", 0.5, 0.3333, 0.4266], ["Si", 0.6667, 0.6667, 0.4266], ["Si", 0.8333, 0.0, 0.4266], ["Si", 0.6667, 0.1667, 0.4266], ["Si", 0.8333, 0.5, 0.4266], ["Si", 0.0, 0.8333, 0.4266], ["Si", 0.0, 0.3333, 0.4266], ["C", 1.0, 0.5, 0.4132], ["C", 0.1667, 0.8333, 0.4132], ["C", 0.0, 0.0, 0.4132], ["C", 0.1667, 0.3333, 0.4132], ["C", 0.3333, 0.6667, 0.4132], ["C", 0.3333, 0.1667, 0.4132], ["C", 0.5, 0.5, 0.4132], ["C", 0.6667, 0.8333, 0.4132], ["C", 0.5, 1.0, 0.4132], ["C", 0.6667, 0.3333, 0.4132], ["C", 0.8333, 0.6667, 0.4132], ["C", 0.8333, 0.1667, 0.4132], ["Si", 1.0, 0.5, 0.3725], ["Si", 0.1667, 0.8333, 0.3725], ["Si", 0.0, 0.0, 0.3725], ["Si", 0.1667, 0.3333, 0.3725], ["Si", 0.3333, 0.6667, 0.3725], ["Si", 0.3333, 0.1667, 0.3725], ["Si", 0.5, 0.5, 0.3725], ["Si", 0.6667, 0.8333, 0.3725], ["Si", 0.5, 1.0, 0.3725], ["Si", 0.6667, 0.3333, 0.3725], ["Si", 0.8333, 0.6667, 0.3725], ["Si", 0.8333, 0.1667, 0.3725], ["C", 0.1667, 0.6667, 0.359], ["C", 0.3333, 0.0, 0.359], ["C", 0.1667, 0.1667, 0.359], ["C", 0.3333, 0.5, 0.359], ["C", 0.5, 0.8333, 0.359], ["C", 0.5, 0.3333, 0.359], ["C", 0.6667, 0.6667, 0.359], ["C", 0.8333, 0.0, 0.359], ["C", 0.6667, 0.1667, 0.359], ["C", 0.8333, 0.5, 0.359], ["C", 0.0, 0.8333, 0.359], ["C", 0.0, 0.3333, 0.359], ["H", 0.1667, 0.6667, 0.336], ["H", 0.3333, 0.0, 0.336], ["H", 0.1667, 0.1667, 0.336], ["H", 0.3333, 0.5, 0.336], ["H", 0.5, 0.8333, 0.336], ["H", 0.5, 0.3333, 0.336], ["H", 0.6667, 0.6667, 0.336], ["H", 0.8333, 0.0, 0.336], ["H", 0.6667, 0.1667, 0.336], ["H", 0.8333, 0.5, 0.336], ["H", 0.0, 0.8333, 0.336], ["H", 0.0, 0.3333, 0.336], ["Si", 0.0047, 0.5083, 0.0007], ["Si", 0.174, 0.8444, 0.9974], ["Si", 0.9995, 0.0, 0.0001], ["Si", 0.1713, 0.3382, 0.0], ["Si", 0.3342, 0.6664, 0.9997], ["Si", 0.3386, 0.1694, 0.9987], ["Si", 0.5013, 0.5075, 0.0011], ["Si", 0.6723, 0.8441, 0.0001], ["Si", 0.5052, 0.0028, 0.0024], ["Si", 0.6714, 0.3391, 0.0006], ["Si", 0.8317, 0.6662, 0.0005], ["Si", 0.8388, 0.1829, 0.9978], ["C", 0.1716, 0.6756, 0.0119], ["C", 0.3374, 0.0045, 0.0136], ["C", 0.1692, 0.1681, 0.012], ["C", 0.3345, 0.5028, 0.0148], ["C", 0.5016, 0.8333, 0.0134], ["C", 0.5031, 0.3383, 0.0126], ["C", 0.6698, 0.6743, 0.0137], ["C", 0.8376, 0.0114, 0.0126], ["C", 0.6708, 0.1724, 0.0138], ["C", 0.8361, 0.5039, 0.0145], ["C", 0.0022, 0.834, 0.0125], ["C", 0.0053, 0.3402, 0.0132], ["Si", 0.1675, 0.6687, 0.0535], ["Si", 0.3333, 0.0006, 0.0541], ["Si", 0.1672, 0.1669, 0.0535], ["Si", 0.3333, 0.5004, 0.0546], ["Si", 0.5001, 0.8325, 0.0543], ["Si", 0.5003, 0.3337, 0.0538], ["Si", 0.6672, 0.6682, 0.0543], ["Si", 0.8342, 0.0027, 0.0537], ["Si", 0.668, 0.168, 0.0543], ["Si", 0.8337, 0.5007, 0.0546], ["Si", 0.0007, 0.8331, 0.0536], ["Si", 0.0006, 0.334, 0.0539], ["C", 0.1667, 0.5, 0.0675], ["C", 0.3333, 0.8333, 0.0675], ["C", 0.1667, 1.0, 0.0675], ["C", 0.3333, 0.3333, 0.0675], ["C", 0.5, 0.6667, 0.0675], ["C", 0.5, 0.1667, 0.0675], ["C", 0.6667, 0.5, 0.0675], ["C", 0.8333, 0.8333, 0.0675], ["C", 0.6667, 1.0, 0.0675], ["C", 0.8333, 0.3333, 0.0675], ["C", 0.0, 0.6667, 0.0675], ["C", 0.0, 0.1667, 0.0675], ["Si", 0.1667, 0.5, 0.1082], ["Si", 0.3333, 0.8333, 0.1082], ["Si", 0.1667, 1.0, 0.1082], ["Si", 0.3333, 0.3333, 0.1082], ["Si", 0.5, 0.6667, 0.1082], ["Si", 0.5, 0.1667, 0.1082], ["Si", 0.6667, 0.5, 0.1082], ["Si", 0.8333, 0.8333, 0.1082], ["Si", 0.6667, 1.0, 0.1082], ["Si", 0.8333, 0.3333, 0.1082], ["Si", 0.0, 0.6667, 0.1082], ["Si", 0.0, 0.1667, 0.1082], ["C", 0.1667, 0.6667, 0.1218], ["C", 0.3333, 0.0, 0.1218], ["C", 0.1667, 0.1667, 0.1218], ["C", 0.3333, 0.5, 0.1218], ["C", 0.5, 0.8333, 0.1218], ["C", 0.5, 0.3333, 0.1218], ["C", 0.6667, 0.6667, 0.1218], ["C", 0.8333, 0.0, 0.1218], ["C", 0.6667, 0.1667, 0.1218], ["C", 0.8333, 0.5, 0.1218], ["C", 0.0, 0.8333, 0.1218], ["C", 0.0, 0.3333, 0.1218], ["Si", 0.1667, 0.6667, 0.1624], ["Si", 0.3333, 0.0, 0.1624], ["Si", 0.1667, 0.1667, 0.1624], ["Si", 0.3333, 0.5, 0.1624], ["Si", 0.5, 0.8333, 0.1624], ["Si", 0.5, 0.3333, 0.1624], ["Si", 0.6667, 0.6667, 0.1624], ["Si", 0.8333, 0.0, 0.1624], ["Si", 0.6667, 0.1667, 0.1624], ["Si", 0.8333, 0.5, 0.1624], ["Si", 0.0, 0.8333, 0.1624], ["Si", 0.0, 0.3333, 0.1624], ["C", 1.0, 0.5, 0.1758], ["C", 0.1667, 0.8333, 0.1758], ["C", 0.0, 0.0, 0.1758], ["C", 0.1667, 0.3333, 0.1758], ["C", 0.3333, 0.6667, 0.1758], ["C", 0.3333, 0.1667, 0.1758], ["C", 0.5, 0.5, 0.1758], ["C", 0.6667, 0.8333, 0.1758], ["C", 0.5, 1.0, 0.1758], ["C", 0.6667, 0.3333, 0.1758], ["C", 0.8333, 0.6667, 0.1758], ["C", 0.8333, 0.1667, 0.1758], ["Si", 1.0, 0.5, 0.2165], ["Si", 0.1667, 0.8333, 0.2165], ["Si", 0.0, 0.0, 0.2165], ["Si", 0.1667, 0.3333, 0.2165], ["Si", 0.3333, 0.6667, 0.2165], ["Si", 0.3333, 0.1667, 0.2165], ["Si", 0.5, 0.5, 0.2165], ["Si", 0.6667, 0.8333, 0.2165], ["Si", 0.5, 1.0, 0.2165], ["Si", 0.6667, 0.3333, 0.2165], ["Si", 0.8333, 0.6667, 0.2165], ["Si", 0.8333, 0.1667, 0.2165], ["C", 0.1667, 0.6667, 0.23], ["C", 0.3333, 0.0, 0.23], ["C", 0.1667, 0.1667, 0.23], ["C", 0.3333, 0.5, 0.23], ["C", 0.5, 0.8333, 0.23], ["C", 0.5, 0.3333, 0.23], ["C", 0.6667, 0.6667, 0.23], ["C", 0.8333, 0.0, 0.23], ["C", 0.6667, 0.1667, 0.23], ["C", 0.8333, 0.5, 0.23], ["C", 0.0, 0.8333, 0.23], ["C", 0.0, 0.3333, 0.23], ["H", 0.1667, 0.6667, 0.253], ["H", 0.3333, 0.0, 0.253], ["H", 0.1667, 0.1667, 0.253], ["H", 0.3333, 0.5, 0.253], ["H", 0.5, 0.8333, 0.253], ["H", 0.5, 0.3333, 0.253], ["H", 0.6667, 0.6667, 0.253], ["H", 0.8333, 0.0, 0.253], ["H", 0.6667, 0.1667, 0.253], ["H", 0.8333, 0.5, 0.253], ["H", 0.0, 0.8333, 0.253], ["H", 0.0, 0.3333, 0.253], ["N", 0.6314, 0.349, 0.6312], ["O", 0.5461, 0.5096, 0.771], ["O", 0.6776, 0.0663, 0.9109], ["O", 0.6054, 0.4603, 0.7183], ["O", 0.2995, 0.6487, 0.6219], ["O", 0.8936, 0.9076, 0.7758], ["O", 0.6442, 0.1394, 0.8044], ["O", 0.8426, 0.2248, 0.9626], ["O", 0.5234, 0.9652, 0.8636], ["Si", 0.3503, 0.4634, 0.8819], ["Ge", 0.9592, 0.8992, 0.8866], ["O", 0.035, 0.8544, 0.6701], ["Si", 0.0553, 0.4793, 0.7859], ["O", 0.3238, 0.48, 0.9161], ["N", 0.4956, 0.9908, 0.6273], ["Ge", 0.2917, 0.0201, 0.9383], ["O", 0.3462, 0.1629, 0.9636], ["Ge", 0.2163, 0.8973, 0.6773], ["Si", 0.2038, 0.3388, 0.657], ["O", 0.5149, 0.0017, 0.9678], ["N", 0.7797, 0.8439, 0.8641], ["O", 0.3889, 0.9175, 0.8086], ["Ge", 0.4377, 0.2483, 0.6515], ["Si", 0.5046, 0.567, 0.6586], ["Ge", 0.3589, 0.9103, 0.8458], ["O", 0.2563, 0.6181, 0.7177], ["N", 0.8282, 0.1464, 0.6279], ["N", 0.7279, 0.5175, 0.8692], ["O", 0.2163, 0.0746, 0.9105], ["Si", 0.2734, 0.5313, 0.7447], ["O", 0.8855, 0.3599, 0.7889], ["Ge", 0.6179, 0.7669, 0.8948], ["N", 0.4155, 0.9946, 0.916], ["O", 0.071, 0.6212, 0.7699], ["Si", 0.5395, 0.9821, 0.7905], ["O", 0.9931, 0.5056, 0.8659], ["O", 0.1928, 0.3593, 0.9649], ["N", 0.8061, 0.9432, 0.8411], ["Ge", 0.6828, 0.6418, 0.8529], ["N", 0.3721, 0.3132, 0.8744], ["O", 0.3556, 0.4498, 0.7317], ["N", 0.3743, 0.0804, 0.6728], ["Ge", 0.9209, 0.0741, 0.6504], ["O", 0.6371, 0.2815, 0.7605], ["O", 0.4917, 0.7785, 0.9173], ["Si", 0.3473, 0.7199, 0.6909], ["N", 0.4909, 0.5194, 0.9645], ["O", 0.515, 0.5494, 0.6239], ["N", 0.7228, 0.7212, 0.92], ["Ge", 0.7827, 0.4841, 0.6535], ["O", 0.8806, 0.4908, 0.7267], ["Ge", 0.6453, 0.5593, 0.9424], ["O", 0.8166, 0.601, 0.7698], ["O", 0.6708, 0.4047, 0.8089], ["Si", 0.1692, 0.5961, 0.645], ["O", 0.9874, 0.9791, 0.9651], ["Si", 0.533, 0.8024, 0.756], ["Si", 0.9281, 0.8716, 0.744], ["Ge", 0.9901, 0.1303, 0.8406], ["O", 0.3125, 0.0385, 0.857], ["N", 0.2188, 0.7309, 0.6703], ["O", 0.8082, 0.654, 0.965], ["O", 0.1423, 0.8386, 0.6221], ["Si", 0.955, 0.6329, 0.7492], ["O", 0.2484, 0.7307, 0.8544], ["Si", 0.332, 0.501, 0.9505], ["O", 0.4369, 0.6628, 0.6717], ["O", 0.0166, 0.5276, 0.6259], ["N", 0.3817, 0.383, 0.666], ["N", 0.0096, 0.7652, 0.8915], ["Ge", 0.6457, 0.983, 0.6405], ["O", 0.0782, 0.1877, 0.6706], ["Ge", 0.4846, 0.0307, 0.7197], ["O", 0.6556, 0.8357, 0.6222], ["Si", 0.6819, 0.5425, 0.7915], ["O", 0.1319, 0.4211, 0.763], ["O", 0.6968, 0.3549, 0.9653], ["O", 0.9911, 0.5047, 0.9657], ["O", 0.3199, 0.1652, 0.6226], ["O", 0.6868, 0.8718, 0.9644], ["Ge", 0.6951, 0.3632, 0.7271], ["O", 0.8711, 0.9253, 0.7175], ["Ge", 0.5641, 0.3694, 0.8849], ["O", 0.9113, 0.9936, 0.9129], ["Ge", 0.8354, 0.883, 0.9428], ["N", 0.7053, 0.6717, 0.815], ["O", 0.164, 0.4656, 0.6645], ["Ge", 0.7599, 0.8576, 0.8049], ["N", 0.749, 0.9709, 0.6724], ["Si", 0.8471, 0.3762, 0.9498], ["O", 0.178, 0.3262, 0.6224], ["O", 0.19, 0.8674, 0.9619], ["Ge", 0.5349, 0.9414, 0.9349], ["Ge", 0.9057, 0.5734, 0.8883], ["O", 0.4743, 0.8847, 0.6982], ["O", 0.8576, 0.6818, 0.6249], ["Si", 0.5296, 0.5337, 0.737], ["Si", 0.5534, 0.0743, 0.8909], ["O", 0.3282, 0.6436, 0.9642], ["O", 0.1291, 0.5165, 0.8169], ["N", 0.3282, 0.0444, 0.7042], ["N", 0.0197, 0.7952, 0.7347], ["N", 0.6206, 0.8762, 0.7881], ["Si", 0.1475, 0.5576, 0.8509], ["N", 0.596, 0.7239, 0.7301], ["O", 0.569, 0.4017, 0.9218], ["N", 0.9802, 0.9788, 0.6249], ["O", 0.2203, 0.4668, 0.8645], ["N", 0.5097, 0.9564, 0.753], ["Si", 0.7148, 0.2997, 0.7915], ["Si", 0.0011, 0.84, 0.6361], ["O", 0.5974, 0.2291, 0.8781], ["O", 0.3825, 0.6598, 0.7662], ["O", 0.6315, 0.2046, 0.7065], ["O", 0.6664, 0.6564, 0.674], ["Si", 0.2505, 0.1248, 0.8765], ["Ge", 0.7086, 0.819, 0.6968], ["N", 0.0776, 0.0619, 0.8643], ["O", 0.8544, 0.434, 0.9173], ["N", 0.5145, 0.61, 0.8714]]}, "structure_after_r2scan": {"lattice_angstrom": [[9.228, 5.328, 0.0], [-9.228, 5.328, 0.0], [0.0, 0.0, 46.528]], "sites_fractional": [["Si", 0.0002, 0.501, 0.5896], ["Si", 0.165, 0.8346, 0.5869], ["Si", 0.9926, 0.9968, 0.588], ["Si", 0.1674, 0.3299, 0.5879], ["Si", 0.3274, 0.6638, 0.5875], ["Si", 0.3277, 0.1633, 0.588], ["Si", 0.4993, 0.506, 0.5891], ["Si", 0.6614, 0.8307, 0.5877], ["Si", 0.4964, 0.9948, 0.5917], ["Si", 0.6538, 0.3284, 0.5927], ["Si", 0.8325, 0.6661, 0.5883], ["Si", 0.8312, 0.1627, 0.5913], ["C", 0.1621, 0.6662, 0.5746], ["C", 0.3332, 0.9993, 0.5755], ["C", 0.1617, 0.1622, 0.5747], ["C", 0.3316, 0.4989, 0.575], ["C", 0.4945, 0.8296, 0.5749], ["C", 0.4955, 0.3345, 0.5765], ["C", 0.6676, 0.6664, 0.5752], ["C", 0.8292, 0.9993, 0.5748], ["C", 0.6644, 0.1671, 0.578], ["C", 0.828, 0.4949, 0.5781], ["C", 0.9966, 0.8319, 0.5744], ["C", 0.9987, 0.3327, 0.5772], ["Si", 0.1659, 0.6665, 0.5344], ["Si", 0.3341, 0.9997, 0.535], ["Si", 0.1656, 0.1655, 0.5345], ["Si", 0.3335, 0.4998, 0.5347], ["Si", 0.4989, 0.833, 0.5349], ["Si", 0.4996, 0.3336, 0.5354], ["Si", 0.6671, 0.6668, 0.5347], ["Si", 0.8326, 0.0003, 0.5348], ["Si", 0.6663, 0.167, 0.5363], ["Si", 0.8317, 0.498, 0.5357], ["Si", 0.9991, 0.8333, 0.5343], ["Si", 0.9992, 0.3328, 0.5355], ["C", 0.1667, 0.5, 0.5215], ["C", 0.3333, 0.8333, 0.5215], ["C", 0.1667, 1.0, 0.5215], ["C", 0.3333, 0.3333, 0.5215], ["C", 0.5, 0.6667, 0.5215], ["C", 0.5, 0.1667, 0.5215], ["C", 0.6667, 0.5, 0.5215], ["C", 0.8333, 0.8333, 0.5215], ["C", 0.6667, 1.0, 0.5215], ["C", 0.8333, 0.3333, 0.5215], ["C", 0.0, 0.6667, 0.5215], ["C", 0.0, 0.1667, 0.5215], ["Si", 0.1667, 0.5, 0.4807], ["Si", 0.3333, 0.8333, 0.4807], ["Si", 0.1667, 1.0, 0.4807], ["Si", 0.3333, 0.3333, 0.4807], ["Si", 0.5, 0.6667, 0.4807], ["Si", 0.5, 0.1667, 0.4807], ["Si", 0.6667, 0.5, 0.4807], ["Si", 0.8333, 0.8333, 0.4807], ["Si", 0.6667, 1.0, 0.4807], ["Si", 0.8333, 0.3333, 0.4807], ["Si", 0.0, 0.6667, 0.4807], ["Si", 0.0, 0.1667, 0.4807], ["C", 0.1667, 0.6667, 0.4672], ["C", 0.3333, 0.0, 0.4672], ["C", 0.1667, 0.1667, 0.4672], ["C", 0.3333, 0.5, 0.4672], ["C", 0.5, 0.8333, 0.4672], ["C", 0.5, 0.3333, 0.4672], ["C", 0.6667, 0.6667, 0.4672], ["C", 0.8333, 0.0, 0.4672], ["C", 0.6667, 0.1667, 0.4672], ["C", 0.8333, 0.5, 0.4672], ["C", 0.0, 0.8333, 0.4672], ["C", 0.0, 0.3333, 0.4672], ["Si", 0.1667, 0.6667, 0.4266], ["Si", 0.3333, 0.0, 0.4266], ["Si", 0.1667, 0.1667, 0.4266], ["Si", 0.3333, 0.5, 0.4266], ["Si", 0.5, 0.8333, 0.4266], ["Si", 0.5, 0.3333, 0.4266], ["Si", 0.6667, 0.6667, 0.4266], ["Si", 0.8333, 0.0, 0.4266], ["Si", 0.6667, 0.1667, 0.4266], ["Si", 0.8333, 0.5, 0.4266], ["Si", 0.0, 0.8333, 0.4266], ["Si", 0.0, 0.3333, 0.4266], ["C", 1.0, 0.5, 0.4132], ["C", 0.1667, 0.8333, 0.4132], ["C", 0.0, 0.0, 0.4132], ["C", 0.1667, 0.3333, 0.4132], ["C", 0.3333, 0.6667, 0.4132], ["C", 0.3333, 0.1667, 0.4132], ["C", 0.5, 0.5, 0.4132], ["C", 0.6667, 0.8333, 0.4132], ["C", 0.5, 1.0, 0.4132], ["C", 0.6667, 0.3333, 0.4132], ["C", 0.8333, 0.6667, 0.4132], ["C", 0.8333, 0.1667, 0.4132], ["Si", 1.0, 0.5, 0.3725], ["Si", 0.1667, 0.8333, 0.3725], ["Si", 0.0, 0.0, 0.3725], ["Si", 0.1667, 0.3333, 0.3725], ["Si", 0.3333, 0.6667, 0.3725], ["Si", 0.3333, 0.1667, 0.3725], ["Si", 0.5, 0.5, 0.3725], ["Si", 0.6667, 0.8333, 0.3725], ["Si", 0.5, 1.0, 0.3725], ["Si", 0.6667, 0.3333, 0.3725], ["Si", 0.8333, 0.6667, 0.3725], ["Si", 0.8333, 0.1667, 0.3725], ["C", 0.1667, 0.6667, 0.359], ["C", 0.3333, 0.0, 0.359], ["C", 0.1667, 0.1667, 0.359], ["C", 0.3333, 0.5, 0.359], ["C", 0.5, 0.8333, 0.359], ["C", 0.5, 0.3333, 0.359], ["C", 0.6667, 0.6667, 0.359], ["C", 0.8333, 0.0, 0.359], ["C", 0.6667, 0.1667, 0.359], ["C", 0.8333, 0.5, 0.359], ["C", 0.0, 0.8333, 0.359], ["C", 0.0, 0.3333, 0.359], ["H", 0.1667, 0.6667, 0.336], ["H", 0.3333, 0.0, 0.336], ["H", 0.1667, 0.1667, 0.336], ["H", 0.3333, 0.5, 0.336], ["H", 0.5, 0.8333, 0.336], ["H", 0.5, 0.3333, 0.336], ["H", 0.6667, 0.6667, 0.336], ["H", 0.8333, 0.0, 0.336], ["H", 0.6667, 0.1667, 0.336], ["H", 0.8333, 0.5, 0.336], ["H", 0.0, 0.8333, 0.336], ["H", 0.0, 0.3333, 0.336], ["Si", 0.0031, 0.5038, 0.0009], ["Si", 0.1723, 0.8392, 0.998], ["Si", 0.9978, 0.9962, 0.0], ["Si", 0.1705, 0.3351, 0.0001], ["Si", 0.333, 0.6622, 0.9997], ["Si", 0.3381, 0.1644, 0.9983], ["Si", 0.5006, 0.5034, 0.0009], ["Si", 0.6702, 0.84, 0.0], ["Si", 0.5038, 0.9988, 0.0025], ["Si", 0.6714, 0.3352, 0.0007], ["Si", 0.8309, 0.6626, 0.0006], ["Si", 0.8375, 0.1776, 0.9984], ["C", 0.1704, 0.671, 0.0122], ["C", 0.3365, 0.0007, 0.0138], ["C", 0.1684, 0.1648, 0.0117], ["C", 0.334, 0.4996, 0.0148], ["C", 0.5002, 0.8295, 0.0136], ["C", 0.5025, 0.3347, 0.0123], ["C", 0.6689, 0.6713, 0.0135], ["C", 0.8359, 0.007, 0.0126], ["C", 0.6694, 0.1684, 0.014], ["C", 0.8355, 0.5011, 0.0147], ["C", 0.0012, 0.831, 0.0126], ["C", 0.0045, 0.3365, 0.0135], ["Si", 0.1674, 0.6678, 0.0536], ["Si", 0.3333, 0.0, 0.0541], ["Si", 0.167, 0.1662, 0.0533], ["Si", 0.3333, 0.5, 0.0545], ["Si", 0.4998, 0.8316, 0.0542], ["Si", 0.5002, 0.333, 0.0536], ["Si", 0.667, 0.6678, 0.0541], ["Si", 0.8337, 0.0019, 0.0537], ["Si", 0.6676, 0.1674, 0.0543], ["Si", 0.8336, 0.5003, 0.0545], ["Si", 0.0004, 0.8324, 0.0536], ["Si", 0.0006, 0.3333, 0.054], ["C", 0.1667, 0.5, 0.0675], ["C", 0.3333, 0.8333, 0.0675], ["C", 0.1667, 1.0, 0.0675], ["C", 0.3333, 0.3333, 0.0675], ["C", 0.5, 0.6667, 0.0675], ["C", 0.5, 0.1667, 0.0675], ["C", 0.6667, 0.5, 0.0675], ["C", 0.8333, 0.8333, 0.0675], ["C", 0.6667, 1.0, 0.0675], ["C", 0.8333, 0.3333, 0.0675], ["C", 0.0, 0.6667, 0.0675], ["C", 0.0, 0.1667, 0.0675], ["Si", 0.1667, 0.5, 0.1082], ["Si", 0.3333, 0.8333, 0.1082], ["Si", 0.1667, 1.0, 0.1082], ["Si", 0.3333, 0.3333, 0.1082], ["Si", 0.5, 0.6667, 0.1082], ["Si", 0.5, 0.1667, 0.1082], ["Si", 0.6667, 0.5, 0.1082], ["Si", 0.8333, 0.8333, 0.1082], ["Si", 0.6667, 1.0, 0.1082], ["Si", 0.8333, 0.3333, 0.1082], ["Si", 0.0, 0.6667, 0.1082], ["Si", 0.0, 0.1667, 0.1082], ["C", 0.1667, 0.6667, 0.1218], ["C", 0.3333, 0.0, 0.1218], ["C", 0.1667, 0.1667, 0.1218], ["C", 0.3333, 0.5, 0.1218], ["C", 0.5, 0.8333, 0.1218], ["C", 0.5, 0.3333, 0.1218], ["C", 0.6667, 0.6667, 0.1218], ["C", 0.8333, 0.0, 0.1218], ["C", 0.6667, 0.1667, 0.1218], ["C", 0.8333, 0.5, 0.1218], ["C", 0.0, 0.8333, 0.1218], ["C", 0.0, 0.3333, 0.1218], ["Si", 0.1667, 0.6667, 0.1624], ["Si", 0.3333, 0.0, 0.1624], ["Si", 0.1667, 0.1667, 0.1624], ["Si", 0.3333, 0.5, 0.1624], ["Si", 0.5, 0.8333, 0.1624], ["Si", 0.5, 0.3333, 0.1624], ["Si", 0.6667, 0.6667, 0.1624], ["Si", 0.8333, 0.0, 0.1624], ["Si", 0.6667, 0.1667, 0.1624], ["Si", 0.8333, 0.5, 0.1624], ["Si", 0.0, 0.8333, 0.1624], ["Si", 0.0, 0.3333, 0.1624], ["C", 1.0, 0.5, 0.1758], ["C", 0.1667, 0.8333, 0.1758], ["C", 0.0, 0.0, 0.1758], ["C", 0.1667, 0.3333, 0.1758], ["C", 0.3333, 0.6667, 0.1758], ["C", 0.3333, 0.1667, 0.1758], ["C", 0.5, 0.5, 0.1758], ["C", 0.6667, 0.8333, 0.1758], ["C", 0.5, 1.0, 0.1758], ["C", 0.6667, 0.3333, 0.1758], ["C", 0.8333, 0.6667, 0.1758], ["C", 0.8333, 0.1667, 0.1758], ["Si", 1.0, 0.5, 0.2165], ["Si", 0.1667, 0.8333, 0.2165], ["Si", 0.0, 0.0, 0.2165], ["Si", 0.1667, 0.3333, 0.2165], ["Si", 0.3333, 0.6667, 0.2165], ["Si", 0.3333, 0.1667, 0.2165], ["Si", 0.5, 0.5, 0.2165], ["Si", 0.6667, 0.8333, 0.2165], ["Si", 0.5, 1.0, 0.2165], ["Si", 0.6667, 0.3333, 0.2165], ["Si", 0.8333, 0.6667, 0.2165], ["Si", 0.8333, 0.1667, 0.2165], ["C", 0.1667, 0.6667, 0.23], ["C", 0.3333, 0.0, 0.23], ["C", 0.1667, 0.1667, 0.23], ["C", 0.3333, 0.5, 0.23], ["C", 0.5, 0.8333, 0.23], ["C", 0.5, 0.3333, 0.23], ["C", 0.6667, 0.6667, 0.23], ["C", 0.8333, 0.0, 0.23], ["C", 0.6667, 0.1667, 0.23], ["C", 0.8333, 0.5, 0.23], ["C", 0.0, 0.8333, 0.23], ["C", 0.0, 0.3333, 0.23], ["H", 0.1667, 0.6667, 0.253], ["H", 0.3333, 0.0, 0.253], ["H", 0.1667, 0.1667, 0.253], ["H", 0.3333, 0.5, 0.253], ["H", 0.5, 0.8333, 0.253], ["H", 0.5, 0.3333, 0.253], ["H", 0.6667, 0.6667, 0.253], ["H", 0.8333, 0.0, 0.253], ["H", 0.6667, 0.1667, 0.253], ["H", 0.8333, 0.5, 0.253], ["H", 0.0, 0.8333, 0.253], ["H", 0.0, 0.3333, 0.253], ["N", 0.6301, 0.3414, 0.6316], ["O", 0.5483, 0.4872, 0.7701], ["O", 0.6734, 0.0264, 0.9132], ["O", 0.607, 0.4364, 0.7179], ["O", 0.2972, 0.6413, 0.622], ["O", 0.8863, 0.8745, 0.7747], ["O", 0.6453, 0.1133, 0.8043], ["O", 0.8431, 0.2159, 0.9631], ["O", 0.5274, 0.9399, 0.8653], ["Si", 0.3517, 0.4397, 0.882], ["Ge", 0.9603, 0.875, 0.8858], ["O", 0.0358, 0.8435, 0.6702], ["Si", 0.0559, 0.4555, 0.7856], ["O", 0.321, 0.4599, 0.9159], ["N", 0.4942, 0.9866, 0.6279], ["Ge", 0.2975, 0.0043, 0.939], ["O", 0.3476, 0.1519, 0.9634], ["Ge", 0.2174, 0.887, 0.6771], ["Si", 0.202, 0.3282, 0.6568], ["O", 0.513, 0.9917, 0.968], ["N", 0.7816, 0.8204, 0.8633], ["O", 0.3916, 0.8914, 0.8097], ["Ge", 0.4357, 0.2348, 0.6516], ["Si", 0.502, 0.5527, 0.6581], ["Ge", 0.3637, 0.8844, 0.8469], ["O", 0.2543, 0.5948, 0.7174], ["N", 0.8259, 0.1384, 0.6286], ["N", 0.7285, 0.4916, 0.8694], ["O", 0.2215, 0.0532, 0.9105], ["Si", 0.2718, 0.5064, 0.744], ["O", 0.886, 0.3374, 0.7897], ["Ge", 0.6141, 0.7502, 0.8937], ["N", 0.4125, 0.9617, 0.9178], ["O", 0.072, 0.5976, 0.7697], ["Si", 0.5388, 0.9561, 0.7905], ["O", 0.9962, 0.4811, 0.8657], ["O", 0.1926, 0.3569, 0.9651], ["N", 0.8134, 0.9174, 0.8395], ["Ge", 0.6822, 0.6154, 0.853], ["N", 0.3768, 0.2906, 0.8754], ["O", 0.3559, 0.4261, 0.7313], ["N", 0.3738, 0.0686, 0.6735], ["Ge", 0.9187, 0.065, 0.6505], ["O", 0.638, 0.2565, 0.7604], ["O", 0.4831, 0.7463, 0.9175], ["Si", 0.3428, 0.7004, 0.6908], ["N", 0.4909, 0.5144, 0.9642], ["O", 0.5132, 0.5407, 0.6236], ["N", 0.725, 0.7147, 0.9197], ["Ge", 0.7824, 0.4754, 0.6534], ["O", 0.8813, 0.4628, 0.7267], ["Ge", 0.6465, 0.5539, 0.9424], ["O", 0.8172, 0.5688, 0.7704], ["O", 0.6642, 0.3744, 0.8088], ["Si", 0.1665, 0.5856, 0.645], ["O", 0.9798, 0.9734, 0.9652], ["Si", 0.5296, 0.7769, 0.7554], ["Si", 0.9236, 0.8445, 0.7427], ["Ge", 0.001, 0.0935, 0.8365], ["O", 0.3209, 0.0157, 0.858], ["N", 0.2163, 0.7177, 0.671], ["O", 0.8065, 0.6472, 0.9653], ["O", 0.143, 0.8324, 0.6222], ["Si", 0.9536, 0.6057, 0.749], ["O", 0.2545, 0.704, 0.8555], ["Si", 0.3326, 0.4947, 0.9499], ["O", 0.4358, 0.6487, 0.6714], ["O", 0.0142, 0.5193, 0.626], ["N", 0.3797, 0.3705, 0.6655], ["N", 0.0109, 0.7416, 0.8911], ["Ge", 0.6434, 0.9752, 0.6405], ["O", 0.0761, 0.1786, 0.6709], ["Ge", 0.4804, 0.0082, 0.72], ["O", 0.653, 0.8285, 0.6223], ["Si", 0.68, 0.5136, 0.7911], ["O", 0.1309, 0.3963, 0.7626], ["O", 0.6997, 0.3484, 0.9656], ["O", 0.9897, 0.4974, 0.966], ["O", 0.3174, 0.1557, 0.6228], ["O", 0.6807, 0.8665, 0.9635], ["Ge", 0.6957, 0.3377, 0.7269], ["O", 0.8699, 0.9032, 0.7166], ["Ge", 0.5673, 0.3464, 0.8864], ["O", 0.9252, 0.9815, 0.9114], ["Ge", 0.8356, 0.8792, 0.9415], ["N", 0.7025, 0.6419, 0.815], ["O", 0.1631, 0.4557, 0.6644], ["Ge", 0.7553, 0.8262, 0.804], ["N", 0.7464, 0.9587, 0.6726], ["Si", 0.8481, 0.3659, 0.9501], ["O", 0.1742, 0.3171, 0.6224], ["O", 0.1862, 0.8572, 0.9627], ["Ge", 0.5298, 0.9054, 0.9376], ["Ge", 0.908, 0.5504, 0.8876], ["O", 0.4721, 0.8623, 0.6992], ["O", 0.858, 0.6773, 0.625], ["Si", 0.5305, 0.5112, 0.7361], ["Si", 0.5528, 0.0437, 0.8935], ["O", 0.3302, 0.6397, 0.964], ["O", 0.1318, 0.4938, 0.8166], ["N", 0.3247, 0.0274, 0.7059], ["N", 0.014, 0.7662, 0.7342], ["N", 0.6171, 0.8482, 0.7877], ["Si", 0.1501, 0.5313, 0.8507], ["N", 0.5959, 0.702, 0.7295], ["O", 0.5749, 0.3945, 0.9225], ["N", 0.9808, 0.9723, 0.6252], ["O", 0.2216, 0.4384, 0.8638], ["N", 0.5059, 0.9312, 0.7534], ["Si", 0.7143, 0.2738, 0.7915], ["Si", 0.0022, 0.8336, 0.6361], ["O", 0.6, 0.2033, 0.883], ["O", 0.3802, 0.6338, 0.7657], ["O", 0.633, 0.1779, 0.707], ["O", 0.6634, 0.6398, 0.6738], ["Si", 0.2556, 0.1014, 0.8767], ["Ge", 0.7057, 0.8026, 0.696], ["N", 0.0842, 0.0367, 0.8636], ["O", 0.8576, 0.4161, 0.9171], ["N", 0.5161, 0.5872, 0.8717]]}, "definitions": "The barrier for holes is the channel's valence edge less the insulator's, and that for electrons is the insulator's conduction edge less the channel's. By our own rule, the glass's valence edge passes over one filled level for every 20 anions, which in oxides usually puts it 0.2 to 0.7 eV under the highest, and with nitrogen can put it further. Its conduction edge passes over up to as many empty levels that are spread over fewer than ten atoms.", "run_times": ["r²SCAN and HSE06 on the channel's crystal (8 atoms): 8 s on 16 vCPUs (Intel Xeon).", "melt, quench and vibrations of the glass with PET-MAD, 6 runs (115 atoms): 1,892 to 2,692 s each on 4 vCPUs (AMD EPYC).", "r²SCAN relaxation of the glass in the DFT code, 4 runs (115 atoms): 152 to 1,312 s each on 16 vCPUs (AMD EPYC, Intel Xeon).", "levels of the glass in the DFT code, once with HSE06 and twice with dielectric-dependent PBE0, 4 runs (115 atoms): 278 to 734 s each on 16 vCPUs (AMD EPYC, Intel Xeon).", "r²SCAN relaxation of the glass in the DFT code, with no result, 2 runs: 545 to 793 s each on 16 vCPUs (AMD EPYC, Intel Xeon).", "melt and quench of the insulator on the channel with PET-MAD, 10 runs (288 atoms): 739 to 2,581 s each on 16 vCPUs (AMD EPYC, Intel Xeon).", "r²SCAN relaxation of the stack in the DFT code, 10 runs (384 atoms): 263 to 826 s each on 16 vCPUs (AMD EPYC, Intel Xeon)."]}